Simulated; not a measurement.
{"formula": "CrO2", "space_group": "P4_2/mnm", "property": "sound speeds, the Debye temperature, and rough estimates of the thermal conductivity", "method": {"name": "Christoffel's equation for sound, starting from the crystal as relaxed in revPBE", "program": "dft", "run_in": "revPBE", "by_quantity": ["Debye temperature, longitudinal speed of sound, transverse speed of sound: revPBE, from the elastic constants"], "in_general": "The elastic constants, from strained cells in the ground state's own method, give the speeds and the Debye temperature. Cahill's model gives the conductivity of a glass, and Slack's formula a rough one for the crystal, with no scattering calculated and the anharmonicity guessed from Poisson's ratio. In our test on 51 measured crystals, with r²SCAN's elastic constants, Slack's was typically off by a factor of 2.6, either way. The ground state's own program gives the stresses. Our own scripts fit the elastic constants to them, and apply the published formulas.", "caveats": ["The ground state's runs didn't search the filling of the open d or f shell, so a state of lower energy, perhaps with a gap, may have been missed."]}, "values": {"longitudinal_sound_speed_of_a_polycrystal_in_km/s": 8.83, "shear_sound_speed_of_a_polycrystal_in_km/s": 4.92, "Debye_mean_of_the_sound_speeds_in_km/s": 5.39, "highest_sound_speed_in_any_direction_in_km/s": 9.72, "lowest_sound_speed_in_any_direction_in_km/s": 3.25, "acoustic_impedance_of_a_polycrystal_in_MRayl": 41.9, "Debye_temperature_from_the_elastic_constants_in_K": 749, "least_lattice_thermal_conductivity_at_300_K_by_Cahill's_model_in_W/(m_K)": 1.58, "lattice_thermal_conductivity_at_300_K_by_Slack's_formula_in_W/(m_K)": null}, "structure": {"cell": {"a": 4.474, "c": 2.937}, "sites": [["Cr", "2a", 0, 0, 0], ["O", "4f", 0.3039, 0.3039, 0]], "relaxed_in": "revPBE", "starting_structure": "a measured one from the Crystallography Open Database"}, "notes_on_the_results": {"notes": ["Sound, from the elastic constants by the DFT code's revPBE: in a polycrystal 8.83 km/s lengthwise and 4.92 in shear, from a bulk modulus of 217 GPa, a shear modulus of 115 GPa and a density of 4.74 g/cm³. Its acoustic impedance is 41.9 MRayl.", "The three waves' speeds in km/s are 7.70, 6.59 and 5.16 along a; 9.72, 5.16 and 5.16 along c. Over all directions they range from 3.25 to 9.72.", "Debye temperature: 749 K, from a mean speed of 5.39 km/s, which is over the single crystal's directions and weights the slowest waves most.", "Cahill's model gives 1.58 W/(m K) at 300 K for the conductivity that its lattice would have as a glass, which is roughly the least that it could have.", "In revPBE it is a metal, whose electrons carry and scatter heat, so Slack's estimate is left out."]}, "run_times": {"this_calculation": ["revPBE relaxation in a fixed cell for the elastic constants, 5 runs (6 atoms, 5,175 k-points, spin-polarised): from 11 s (1 step) to 2.1 min (3 steps) on 16 vCPUs, summing to 4.8 min."]}}